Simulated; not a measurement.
{"formula": "AgIn2PSe2", "space_group": "I-4m2", "property": "point defect", "of": {"defect": "Sm on Ag's site"}, "method": {"name": "HSE06 supercell at one k-point, with the atoms held where r²SCAN+rVV10 left them after a search in PBEsol, and corrected for its size, with the 4f electrons of Sm held in the core, as many as Sm³⁺ has", "program": "VASP 6.6.1, with our DFT code for the band gap and the permittivities, and pydefect 0.10.1 for the correction", "known_error": "This sort of defect wasn't checked systematically, but donors' levels deeper than 0.1 eV were 0.3 eV from measured ones on average, and anion vacancies' 0.5 eV; any level at which the 4f shell of Sm gains or loses an electron is missing, and so is any charge that needs one."}, "notes": ["Only the nearest neighbours are listed, so longer bonds may be left out.", "A shallow level's depth isn't the hybrid's own, since the model takes its mass and permittivity from the study in r²SCAN.", "The remaining notes are on the crystal's structure and ground state.", "r²SCAN+rVV10 puts Cu's and Ag's filled d levels too high, so such a compound's gap is typically 0.6 to 1.1 eV too narrow, and can close."], "caution": "Some of these results are doubtful; see the notes after them.", "values": {"host_band_gap_eV": 0.86, "stable_charges": [2, 1, 0], "further_charges_may_be_stable": true, "transition_levels": [{"charges": "+2/+1", "above_valence_band_eV": 0.82, "below_conduction_band_eV": 0.04, "kind": "shallow donor"}, {"charges": "+1/0", "above_valence_band_eV": 0.85, "below_conduction_band_eV": 0.01, "kind": "shallow donor"}]}, "structure": {"cell": {"a": 4.18, "c": 18.456}, "sites": [["Ag", "2a", 0, 0, 0], ["In", "4e", 0, 0, 0.3289], ["P", "2c", 0, 0.5, 0.25], ["Se", "4f", 0, 0.5, 0.5865]], "relaxed_in": "r²SCAN+rVV10", "starting_structure": "a calculated one, made by putting other elements into a structure from the Materials Project or the Crystallography Open Database and relaxing it with the learned potential PET-OMat"}, "ground_state": {"method": "r²SCAN+rVV10", "program": "our DFT code", "energy_above_hull_meV_per_atom": 16, "magnetic_order": "none"}, "notes_on_the_results": {"notes": ["Charges from +2 to 0 were calculated, in a supercell of 54 atoms whose images lie 12.5 Å apart. There, at one mean-value k-point, away from Γ, VASP relaxed ten defect structures with PBEsol, and then, with r²SCAN+rVV10, the best at each charge that the defect held. A relaxation stops, often at its first step in the second functional, once it is predicted to gain under 4 meV more in the first or 8 meV in the second, and that gain is counted. One that runs out of steps may have up to 50 meV left. The size correction (after Kumagai and Oba) uses a static permittivity of 10.1 to 11.3 by axis, from our DFT code's perturbation theory with r²SCAN. That functional gives this crystal a direct gap of only 0.37 eV, so the permittivity is a rough one, from a coarse k-mesh that avoids the points of high symmetry.", "VASP then ran HSE06 on two of the defect's structures and on the perfect cell, with the atoms held. Those are the states that were stable in r²SCAN or might become so, and the hybrid hasn't tested any other charge. The valence-band top is the perfect cell's highest level, moved by r²SCAN's step from its k-point to the true top, and the gap of 0.9 eV is HSE06's by our DFT code.", "As the Fermi level rises through the gap, the defect's charge goes from +2 to +1, then 0. (+2/+1) is shallow: no deeper state of its electron was found, and a hydrogen-like model with a calculated band mass of 0.088 free-electron masses binds it by roughly 0.04 eV. (+1/0) is shallow: no deeper state of its electron was found, and a hydrogen-like model with a calculated band mass of 0.088 free-electron masses binds it by roughly 0.01 eV. No negative state was found to be stable in the gap.", "Counting from the valence-band top, the study from r²SCAN+rVV10's energies, in the same gap, has (+2/+1) shallow, about 0.04 eV from the conduction-band bottom by a hydrogen-like model; (+1/0) shallow, about 0.01 eV from the conduction-band bottom by a hydrogen-like model.", "At a charge of +2, it has 4 Se at 2.77 to 2.80 Å, where Ag had 4 Se at 2.63 Å, and lies 0.3 Å off the site.", "In HSE06 some of the charge is in a band at a charge of +1, so that state is left out.", "The 4f electrons of Sm are held in the core, so any band edge, level or trapping that they would bring is left out. No run was made at a negative charge, since the search stops where PBEsol shows no level of the defect's own for more electrons, so such a state isn't ruled out.", "These further numbers aren't settled. A state at a charge of +1 isn't counted, since some of the charge is in a band. If it is counted, then by HSE06's own states, at +2 and +1, (+2/+1) lies 0.63 eV inside the conduction band. The energy of so spread an electron depends on the cell. At its one k-point, the perfect crystal's lowest empty level lies 1.13 eV above the conduction-band bottom, and the electron gains up to 0.09 eV by exchange with itself."]}, "run_times": {"this_property": ["Our DFT code, r²SCAN single point, 2 runs (6 atoms): 8 s (64 k-points) and 12 s (243 k-points) on 4 vCPUs (AMD EPYC).", "Our DFT code, r²SCAN single point with band energies, 4 runs (6 atoms): from 8 s (147 k-points, bands at 4 k-points) to 20 s (144 k-points, bands at 92 k-points) on 4 vCPUs (AMD EPYC), summing to 49 s.", "Our DFT code, HSE06 single point, 2 runs (6 atoms, 147 k-points): 35 to 42 s each on 16 vCPUs (AMD EPYC).", "Our DFT code, r²SCAN DFPT permittivity and Born charges with their ground state (6 atoms, 64 k-points): 3.1 min on 4 vCPUs (AMD EPYC).", "Our DFT code, r²SCAN DFPT Γ-point phonons with their ground state (6 atoms, 64 k-points): 12 min on 4 vCPUs (AMD EPYC).", "pydefect, finite-size charge corrections, 8 runs: 2 to 3 s each on 4 vCPUs, summing to 17 s.", "Its runs, timed or not, include those on the perfect crystal, and the semilocal search for the defect's structures."]}}